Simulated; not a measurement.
{"formula": "Co2FeS4", "space_group": "P4_122", "property": "relaxed structure and formation energy", "method": {"name": "r²SCAN", "program": "dft", "known_error": "On magnetic metals in our tests, it missed measured formation enthalpies by 0.08 eV per atom and volumes by 2% on average. Its competing phases and elements may have used any of our builds. Put on one zero, their energies agreed within 0.13 meV per atom in nine of ten, but about one magnetic run in fifty ended in another state."}, "notes": ["A learned potential took the relaxation's first steps, and DFT finished it. No distortion of lower symmetry was looked for, except any that an order of spins or orbitals brings, so the crystal may be unstable against one.", "The hull is built from a list of measured and predicted phases of these elements, in the same method. Most of those were relaxed by a learned potential and then loosely by DFT, which in a few left the potential's cell as it was.", "In our tests the cohesive energies of 22 transition metals missed by 0.4 eV per atom on average, and a compound carries its elements' errors in proportion.", "A label such as Co1 counts that element's sites, in the structure's order.", "Without a U, r²SCAN can turn an insulating sulfide or selenide with moments into a metal, as r²SCAN did GaV₄S₈ in our tests, though most such metals had no gap in HSE06 either.", "r²SCAN can give a metal moments that are too large, or that the real one lacks, and can choose the wrong order."], "caution": "Some of these results are doubtful; see the notes after them.", "values": {"formation_energy_eV_per_atom": -0.491, "energy_above_hull_meV_per_atom": 55, "cohesive_energy_eV_per_atom": 4.2, "band_gap_eV": 0.0, "states_at_fermi_level_per_eV_per_atom": 0.2, "unenhanced_sommerfeld_coefficient_mJ_per_K2_per_mol_of_atoms": 0.48, "density_g_per_cm3": 4.47, "volume_Å3_per_atom": 16.02, "magnetic_order": "ferrimagnetic", "kind_of_order_is_decided_in_this_method": true, "net_moment_μB_per_formula_unit": 2.02, "dimensions_of_bonding": 3, "is_polar": false, "nearest_neighbours_Å": {"Co–S": 2.21, "Fe–S": 2.4}, "neighbours": {"Co1": "6 S (2 at 2.26, 2 at 2.28 and 2 at 2.30 Å) [CoS₆ octahedron, angles 83 to 94°]", "Co2": "4 S (2 at 2.21 and 2 at 2.22 Å) [CoS₄ tetrahedron]", "Fe": "6 S (2 at 2.40 and 4 at 2.41 Å) [FeS₆ octahedron, angles 83 to 97°]", "S1": "3 Co (1 at 2.22, 1 at 2.26 and 1 at 2.28 Å) and 1 Fe at 2.41 Å", "S2": "2 Co at 2.21 and 2.30 Å and 2 Fe at 2.40 and 2.41 Å"}, "shortest_distances_of_other_pairs_Å": {"Fe–Fe": 3.38, "Co–Co": 3.39, "Co–Fe": 3.42}, "lowest_mixture_of_other_formulas": [{"formula": "Co3S4", "space_group": "Fd-3m", "share_of_atoms": 0.667, "formation_energy_eV_per_atom": -0.541, "structure_is_from": "the Materials Project"}, {"formula": "Fe4S5", "space_group": "P4/n", "share_of_atoms": 0.286, "formation_energy_eV_per_atom": -0.563, "structure_is_from": "Alexandria"}, {"formula": "FeS2", "space_group": "Pnnm", "share_of_atoms": 0.048, "formation_energy_eV_per_atom": -0.518, "structure_is_from": "the Materials Project"}], "energy_above_that_mixture_meV_per_atom": 55}, "structure": {"cell": {"a": 6.846, "c": 9.571}, "sites": [["Co", "4a", 0, 0.2486, 0], ["Co", "4c", 0.2418, 0.2418, 0.375], ["Fe", "4b", 0.5, 0.2536, 0], ["S", "8d", 0.0199, 0.2383, 0.7627], ["S", "8d", 0.2384, 0.4861, 1.0011]], "relaxed_in": "r²SCAN", "before_relaxation": {"source": "a calculated one from the Open Quantum Materials Database", "space_group": "P4_122", "cell": {"a": 6.578, "c": 9.266}, "sites": [["Co", "4a", 0, 0.2588, 0], ["Co", "4c", 0.2394, 0.2394, 0.375], ["Fe", "4b", 0.5, 0.2655, 0], ["S", "8d", 0.0229, 0.2512, 0.758], ["S", "8d", 0.2476, 0.4962, 0.9964]]}}, "notes_on_the_results": {"notes": ["The states at the Fermi level are averaged over about 0.1 eV. Its bands overlap so little that this average may be what gives it most of them, so they and the Sommerfeld coefficient are only rough.", "Through its 6 S, Co1 shares edges with 2 Co and 4 Fe, and corners with 6 Co (Co–S–Co 122 to 127°). Through its 4 S, Co2 shares corners with 6 Co (Co–S–Co 122 to 127°) and 6 Fe. Through its 6 S, Fe shares edges with 4 Co and 2 Fe, and corners with 6 Co.", "The formation energy is relative to ferromagnetic fcc Co (lower in r²SCAN than its usual form), ferromagnetic bcc Fe and orthorhombic S₈.", "Another structure of this formula, one built by analogy in space group Fd-3m, lies 34 meV per atom below the crystal. That structure has a formation energy of −0.525 eV per atom and 15.4 Å³ per atom, and is listed with 14 atoms in its primitive cell. On its own mesh of k-points, that structure's gap is 0.1 eV in r²SCAN (a full calculation may find another magnetic order, and a gap that differs by about 1 eV).", "The FeS₂ in the mixture lies 11 meV per atom below its usual form, which is in space group Pa-3 (COD 7700358).", "It has no gap, as the valence and conduction bands overlap, by at least 0.17 eV."]}, "run_times": {"relaxation_and_ground_state": ["The learned potential PET-OMat, first guess at the structure, which DFT may not use (28 atoms): 8 s on 4 vCPUs (Intel Xeon).", "r²SCAN single point, with its SCF unconverged (28 atoms, 36 k-points, spin-polarised): 9.8 min on 4 vCPUs (Intel Xeon).", "r²SCAN single point (28 atoms, 36 k-points, spin-polarised): 5.5 min on 16 vCPUs (Intel Xeon).", "r²SCAN relaxation, 2 runs (28 atoms, 96 k-points, spin-polarised): 2.4 min (8 steps) and 5.0 min (11 steps) on 16 vCPUs (Intel Xeon).", "r²SCAN single point (28 atoms, 72 k-points, light settings): 33 s on 4 vCPUs (Intel Xeon).", "r²SCAN single point, 66 runs (spin-polarised): from 19 s (28 atoms, 72 k-points, light settings) to 4.1 min (56 atoms, 54 k-points, light settings) on 16 vCPUs, summing to 77 min.", "r²SCAN single point with band energies, 2 runs (28 atoms, 192 k-points, spin-polarised): 98 s (bands at 78 k-points) and 5.7 min (bands at 10 k-points) on 16 vCPUs (Intel Xeon).", "Together these used 27 vCPU-hours."]}}